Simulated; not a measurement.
{"formula": "La8CoRuIr2", "space_group": "P2/m", "property": "Mössbauer parameters", "of": {"nucleus": "193Ir"}, "method": {"name": "r²SCAN", "program": "dft", "known_error": "These runs use's own PAW data, which differ from the ground state's."}, "notes": ["Spin–orbit coupling is left out, which can move the gradients at and beside Ir. In our tests it moved some heavy elements' by next to nothing, and Bi's in Bi₂Se₃ by over half.", "Where the asymmetry is near 1, the signs and Vzz's axis say little.", "The remaining notes are on the crystal's structure and ground state.", "r²SCAN puts the magnetic metals Cr, Fe and Co too low in energy beside many of their compounds, so one that has been made can seem unstable, most of all where that element is among its competing phases."], "values": {"sites": {"Ir": {"isomer_shift_mm_per_s": 3.69, "quadrupole_splitting_mm_per_s": -1.97, "Vzz_1e21_V_per_m2": -11.2, "asymmetry": 0.96, "Vzz_axis": "towards a neighbouring La"}}}, "structure": {"cell": {"a": 6.733, "b": 8.526, "c": 6.774, "beta": 90.73}, "sites": [["La", "2m", 0.2847, 0, 0.6792], ["La", "2n", 0.2845, 0.5, 0.6775], ["La", "4o", 0.2068, 0.2451, 0.1718], ["Co", "1a", 0, 0, 0], ["Ru", "1b", 0, 0.5, 0], ["Ir", "2l", 0.5, 0.2487, 0.5]], "relaxed_in": "r²SCAN", "starting_structure": "a calculated one from the Alexandria database"}, "ground_state": {"method": "r²SCAN", "program": "dft", "energy_above_hull_meV_per_atom": 47, "magnetic_order": "none"}, "notes_on_the_results": {"notes": ["The parameters are for atoms at rest. Velocities are for the γ ray of 73 keV. The splitting has the sign of eQVzz, for the ground level's tabulated quadrupole moment Q of +751 mb (Stone, IAEA, INDC(NDS)-0833, 2021).", "By Löwdin's projections in the DFT code, Ir's d orbitals hold 8.11 electrons, and dxy + dx²−y² − (dxz + dyz)/2 − dz² is +0.02, with z along the axis of Vzz. These counts move charge from anions to cations, so they compare only between sites with like neighbours, and to about 0.03 electron. A positive imbalance makes Vzz more positive, but uneven p orbitals, which aren't counted, often outweigh it.", "The isomer shift is against Ir metal, from the density at the nucleus by a straight line that is fitted to the measured shifts of 7 sites. So few sites make the known error itself unsure, and five of them are complex ions, which we calculated in salts of our own choice."]}, "run_times": {"this_property": ["r²SCAN single point with electric field gradients (12 atoms, 490 k-points): 4.1 min on 4 vCPUs (Intel Xeon).", "r²SCAN single point with electric field gradients on a coarser k-mesh as a check (12 atoms, 240 k-points): 99 s on 4 vCPUs (Intel Xeon).", "r²SCAN single point (12 atoms, 240 k-points): 27 s on 16 vCPUs (AMD EPYC).", "Together these used 30 vCPU-minutes."]}}